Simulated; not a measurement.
{"formula": "YIr2In5", "space_group": "Immm", "property": "electric field gradients and quadrupole couplings", "method": {"name": "r²SCAN", "program": "dft", "known_error": "These runs use's own PAW data, which differ from the ground state's."}, "notes": ["The gradients are for atoms at rest. Vzz is the tensor's principal value of largest size. A coupling is the size of eQVzz/h, for the isotope's tabulated quadrupole moment Q (Stone, IAEA, INDC(NDS)-0833, 2021). A site's number counts its element's sites in the structure's order.", "Spin–orbit coupling is left out, which can move the gradients at and beside Ir and In. In our tests it moved some heavy elements' by next to nothing, and Bi's in Bi₂Se₃ by over half.", "At Y, In1 and In2, a coarser mesh of k-points may change the gradient by up to a quarter, or by 0.04 × 10²¹ V/m² where it is small."], "structure": {"cell": {"a": 3.963, "b": 8.584, "c": 10.213}, "sites": [["Y", "2a", 0, 0, 0], ["Ir", "4j", 0.5, 0, 0.2352], ["In", "2d", 0.5, 0, 0.5], ["In", "8l", 0, 0.1967, 0.3467]], "relaxed_in": "r²SCAN", "starting_structure": "a guess, made by putting other elements into a known structure and scaling its cell"}, "values": {"sites": {"Y": {"Vzz_1e21_V_per_m2": 14.5, "asymmetry": 0.45}, "Ir": {"Vzz_1e21_V_per_m2": 17.5, "asymmetry": 0.33, "Vzz_axis": "along a", "isotope": "191Ir", "quadrupole_coupling_size_MHz": 345, "highest_NQR_line_MHz": 176}, "In1": {"Vzz_1e21_V_per_m2": -23.1, "asymmetry": 0.02, "isotope": "115In", "quadrupole_coupling_size_MHz": 432, "highest_NQR_line_MHz": 71.9}, "In2": {"Vzz_1e21_V_per_m2": -11.0, "asymmetry": 0.02, "isotope": "115In", "quadrupole_coupling_size_MHz": 204, "highest_NQR_line_MHz": 34.1}}}, "ground_state": {"method": "r²SCAN", "program": "dft", "energy_above_hull_meV_per_atom": 97, "magnetic_order": "none"}, "notes_on_the_results": {"notes": ["By Löwdin's projections in the DFT code, Ir's d orbitals hold 8.25 electrons, and dxy + dx²−y² − (dxz + dyz)/2 − dz² is −0.05, with z along the axis of Vzz. These counts move charge from anions to cations, so they compare only between sites with like neighbours, and to about 0.03 electron. A positive imbalance makes Vzz more positive, but uneven p orbitals, which aren't counted, often outweigh it.", "The gradient at Ir is less sure than the known error says."]}, "run_times": {"this_property": ["r²SCAN single point with electric field gradients (8 atoms, 2,304 k-points): 1.9 min on 4 vCPUs (Intel Xeon).", "r²SCAN single point with electric field gradients on a coarser k-mesh as a check (8 atoms, 1,152 k-points): 89 s on 4 vCPUs (Intel Xeon).", "r²SCAN single point (8 atoms, 640 k-points): 29 s on 4 vCPUs (AMD EPYC).", "Together these used 15 vCPU-minutes."]}}